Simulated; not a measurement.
{"formula": "RbAgHfTe3", "space_group": "P2_1/m", "property": "dielectric response", "method": {"name": "r²SCAN perturbation theory for the field, and r²SCAN+rVV10 finite displacements for the vibrations, at 0 K", "program": "dft", "known_error": "In our tests against measurements, in r²SCAN, electronic permittivities over 5, in transition metals' compounds, were typically 16% too high (12 crystals), and static ones under 20 in those compounds were 13% off (10, mostly measured at room temperature)."}, "notes": ["In our tests on crystals that have gaps under 1.5 eV and no Pb or Bi, the electronic permittivity was up to 40% off.", "The indices and the reflectance, at normal incidence, hold well below the gap and above the vibrations, and the polarisability is by Clausius and Mossotti's relation. A single permittivity is a mean over directions, and the single index and the reflectance follow from the mean electronic permittivity. The principal indices are listed lowest first, and the birefringence is their spread.", "Tensors have x along a and y in the plane of a and b, and a Born tensor is that of the atom at its site's listed position, with a row for each direction of the field. An element's sites are numbered in the structure's order.", "The listed frequencies are harmonic, at Γ and transverse, with each degenerate set given once. Stability away from Γ wasn't calculated.", "The values leave out spin–orbit coupling.", "The remaining notes are on the crystal's structure and ground state.", "r²SCAN+rVV10 puts Cu's and Ag's filled d levels too high, so such a compound's gap is typically 0.6 to 1.1 eV too narrow, and can close.", "With spin–orbit coupling a gap in r²SCAN+rVV10 is usually too narrow, so it needn't be nearer the real one than the gap without."], "caution": "Some of these results are doubtful; see the notes after them.", "structure": {"cell": {"a": 8.935, "b": 4.213, "c": 10.881, "beta": 111.42}, "sites": [["Rb", "2e", 0.2425, 0.25, 0.2095], ["Ag", "2e", 0.4283, 0.25, 0.9002], ["Hf", "2e", 0.8052, 0.25, 0.3348], ["Te", "2e", 0.4047, 0.25, 0.6381], ["Te", "2e", 0.7666, 0.25, 0.0657], ["Te", "2e", 0.9522, 0.25, 0.6263]], "relaxed_in": "r²SCAN+rVV10", "starting_structure": "a measured one from the Crystallography Open Database"}, "values": {"static_permittivity": 16.4, "electronic_permittivity": 8.47, "ionic_permittivity": 7.91, "refractive_index": 2.91, "principal_refractive_indices": [2.325, 3.0, 3.319], "birefringence": 0.994, "reflectance_below_the_gap": 0.239, "electronic_polarisability_Å3_per_formula_unit": 32.5, "static_permittivity_tensor": [[8.81, 0, 2.38], [0, 27.6, 0], [2.38, 0, 12.8]], "electronic_permittivity_tensor": [[6.04, 0, 1.37], [0, 11.0, 0], [1.37, 0, 8.36]], "born_charges_e": [{"site": "Rb", "mean": 1.4, "tensor": [[1.77, 0, -0.25], [0, 1.03, 0], [-0.32, 0, 1.4]]}, {"site": "Ag", "mean": 0.55, "tensor": [[0.52, 0, 0.08], [0, 0.65, 0], [0.5, 0, 0.49]]}, {"site": "Hf", "mean": 4.58, "tensor": [[1.96, 0, 1.33], [0, 7.33, 0], [0.59, 0, 4.43]]}, {"site": "Te1", "mean": -2.23, "tensor": [[-1.61, 0, -0.13], [0, -3.91, 0], [-0.39, 0, -1.16]]}, {"site": "Te2", "mean": -1.89, "tensor": [[-1.11, 0, -0.57], [0, -1.36, 0], [0.08, 0, -3.19]]}, {"site": "Te3", "mean": -2.41, "tensor": [[-1.53, 0, -0.46], [0, -3.73, 0], [-0.47, 0, -1.97]]}], "infrared_active_frequencies_cm-1": [41, 41, 61, 67, 72, 91, 96, 103, 104, 114, 119, 123, 147, 149, 174], "permittivity_that_each_adds": [0.11, 0.1, 0.18, 0.07, 0.66, 0.47, 4.09, 0.54, 0.11, 0.64, 0.16, 0.1, 0.19, 0.27, 0.2], "other_optical_frequencies_cm-1": [36, 41, 51, 54, 61, 73, 77, 84, 98, 100, 110, 113, 119, 120, 134, 143, 156, 166], "highest_polar_longitudinal_frequency_cm-1": 184}, "ground_state": {"method": "r²SCAN+rVV10", "program": "dft", "energy_above_hull_meV_per_atom": 0, "magnetic_order": "none"}, "notes_on_the_results": {"notes": ["The least direct gap is only 0.43 eV in r²SCAN+rVV10, whose gaps are usually too narrow, so the electronic permittivity and the figures that grow with it may be too large. In our tests r²SCAN's ε∞ was 7% above measurement in GaAs, but 29% in Cu₂O, whose band edge has d states.", "Of the 7.91 that the ions add to the mean permittivity, 4.09 comes from the vibration at 96 cm⁻¹ (kinetic energy 53% Te, 33% Hf and 11% Rb), 0.66 from that at 72 cm⁻¹ (73% Rb and 24% Hf) and 0.64 from that at 115 cm⁻¹ (67% Te, 15% Ag and 15% Hf). The lowest vibration that adds 0.1 or more is at 41 cm⁻¹ (49% Ag, 34% Te and 16% Hf), and adds 0.11. The polar vibrations' mean frequency, weighted by what each adds and taken over inverse squares, is 90 cm⁻¹.", "The lowest optical vibration's kinetic energy is 41% Te, 30% Hf and 20% Rb, and the highest one's 49% Hf and 45% Te.", "The structure's symmetry forbids piezoelectricity."]}, "run_times": {"this_property": ["r²SCAN+rVV10 finite-difference Γ-point phonons with their ground state (12 atoms, 120 k-points): 5.3 min on 16 vCPUs (AMD EPYC).", "r²SCAN DFPT permittivity and Born charges with their ground state (12 atoms, 120 k-points, further k-points of its own for the field's response): 3.0 min on 16 vCPUs (AMD EPYC).", "Together these used 2.2 vCPU-hours."]}}